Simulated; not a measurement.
{"formula": "C8H14O6", "space_group": "P2_1", "property": "Bader charges", "method": {"name": "r²SCAN+rVV10, with Bader's analysis of the density", "program": "our DFT code", "known_error": "In our tests on over 100 crystals, our DFT code's and VASP's mean charges of an element differed by 0.01 e in the median, and by about 0.3 e at most, in perchlorates, where our DFT code's match a calculation with all the electrons."}, "notes": ["Sites are numbered by element in the order of the structure's list, and are given only where an element's atoms differ by 0.05 e or more.", "A Bader charge is not an oxidation state: in a salt it's usually smaller, and in an alloy it also counts how the atoms share the space.", "Our own script averages the atoms' charges, and gives any maximum of the density on a bond between two like atoms of a non-metal or metalloid to those atoms.", "The remaining notes are on the crystal's structure and ground state.", "In a crystal of molecules, the gap in r²SCAN+rVV10 was typically 35 to 45% narrower than by G₀W₀ in our tests."], "values": {"mean_charges_e": {"C": 0.57, "H": 0.17, "O": -1.16}, "charges_of_unlike_sites_e": {"C1": 0.52, "C2": 0.47, "C3": 0.49, "C4": 0.54, "C5": 0.99, "C6": 1.03, "C7": 0.55, "C8": -0.01, "H1": 0.02, "H2": 0.62, "H3": 0.04, "H4": 0.64, "H5": 0.03, "H6": 0.05, "H7": 0.04, "H8": 0.03, "H9": 0.06, "H10": 0.05, "H11": 0.05, "H12": 0.02, "H13": 0.65, "H14": 0.03, "O1": -1.18, "O2": -1.12, "O3": -1.11, "O4": -1.19, "O5": -1.12, "O6": -1.2}, "mean_basin_volumes_Å3": {"C": 6.4, "H": 5.3, "O": 14.7}}, "structure": {"cell": {"a": 4.77, "b": 6.694, "c": 13.548, "beta": 94.65}, "sites": [["C", "2a", 0.0388, 0, 0.293], ["C", "2a", 0.0618, 0.6841, 0.765], ["C", "2a", 0.0818, 0.0536, 0.4016], ["C", "2a", 0.0932, 0.6378, 0.8744], ["C", "2a", 0.1817, 0.3836, 0.3568], ["C", "2a", 0.1843, 0.2817, 0.8244], ["C", "2a", 0.2846, 0.4565, 0.8921], ["C", "2a", 0.3963, 0.5464, 0.3701], ["H", "2a", 0.0222, 0.9271, 0.6172], ["H", "2a", 0.0968, 0.5766, 0.167], ["H", "2a", 0.114, 0.1008, 0.101], ["H", "2a", 0.046, 0.8493, 0.9684], ["H", "2a", 0.1189, 0.5989, 0.5705], ["H", "2a", 0.1715, 0.9298, 0.4461], ["H", "2a", 0.2429, 0.9548, 0.2681], ["H", "2a", 0.267, 0.7312, 0.7409], ["H", "2a", 0.3421, 0.1627, 0.8284], ["H", "2a", 0.3198, 0.6794, 0.3308], ["H", "2a", 0.443, 0.5821, 0.4481], ["H", "2a", 0.4108, 1.0001, 0.6612], ["H", "2a", 0.4744, 0.3535, 0.0179], ["H", "2a", 0.497, 0.4962, 0.8737], ["O", "2a", 0.0718, 0.7148, 0.1458], ["O", "2a", 0.1392, 0.341, 0.2533], ["O", "2a", 0.1615, 0.3443, 0.7227], ["O", "2a", 0.1983, 0.8072, 0.9283], ["O", "2a", 0.2804, 0.2138, 0.4106], ["O", "2a", 0.2866, 0.4011, 0.9926]], "relaxed_in": "r²SCAN+rVV10", "starting_structure": "a measured one from the Crystallography Open Database"}, "ground_state": {"method": "r²SCAN+rVV10", "program": "our DFT code", "energy_above_hull_meV_per_atom": 216, "magnetic_order": "none"}, "notes_on_the_results": {"notes": ["The remaining notes are on the crystal's structure and ground state.", "Its volume ends 6% smaller than in the measured structure from which it began. The calculation leaves out thermal and zero-point expansion."]}, "run_times": {"this_property": ["Our DFT code, r²SCAN+rVV10 single point with Bader charges (56 atoms, 96 k-points): 35 s on 16 vCPUs (AMD EPYC)."]}}